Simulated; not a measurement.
{"formula": "Zr4C2SeS", "space_group": "P-6m2", "property": "relaxed structure and formation energy", "method": {"name": "r²SCAN", "program": "dft", "known_error": "On compounds other than oxides and halides in our tests, it missed measured formation enthalpies by 0.06 eV per atom and volumes by 1.6% on average. Its competing phases and elements may have used any of our builds. Put on one zero, their energies agreed within 0.13 meV per atom in nine of ten, but about one magnetic run in fifty ended in another state."}, "notes": ["A learned potential took the relaxation's first steps, and DFT finished it. No distortion of lower symmetry was looked for, except any that an order of spins or orbitals brings, so the crystal may be unstable against one.", "The hull is built from a list of measured and predicted phases of these elements, in the same method. Most of those were relaxed by a learned potential and then loosely by DFT, which in a few left the potential's cell as it was.", "In our tests the cohesive energies of 22 transition metals missed by 0.4 eV per atom on average, and a compound carries its elements' errors in proportion.", "The states at the Fermi level are averaged over about 0.1 eV.", "A label such as Zr1 counts that element's sites, in the structure's order.", "Our list of phases has no other structure of this formula, so none was compared."], "structure": {"cell": {"a": 3.453, "c": 12.395}, "sites": [["Zr", "2g", 0, 0, 0.3532], ["Zr", "2h", "1/3", "2/3", 0.1573], ["C", "2i", "2/3", "1/3", 0.2552], ["Se", "1a", 0, 0, 0], ["S", "1d", "1/3", "2/3", 0.5]], "relaxed_in": "r²SCAN", "before_relaxation": {"source": "a calculated one from the Open Quantum Materials Database", "space_group": "P-6m2", "cell": {"a": 3.454, "c": 12.464}, "sites": [["Zr", "2g", 0, 0, 0.3535], ["Zr", "2h", "1/3", "2/3", 0.1572], ["C", "2i", "2/3", "1/3", 0.2552], ["Se", "1a", 0, 0, 0], ["S", "1d", "1/3", "2/3", 0.5]]}}, "values": {"formation_energy_eV_per_atom": -1.469, "energy_above_hull_meV_per_atom": 2, "cohesive_energy_eV_per_atom": 6.9, "band_gap_eV": 0.0, "states_at_fermi_level_per_eV_per_atom": 0.17, "unenhanced_sommerfeld_coefficient_mJ_per_K2_per_mol_of_atoms": 0.39, "density_g_per_cm3": 6.49, "volume_Å3_per_atom": 16.0, "magnetic_order": "none", "dimensions_of_bonding": 3, "is_polar": false, "nearest_neighbours_Å": {"Zr–C": 2.33, "Zr–S": 2.7, "Zr–Se": 2.79}, "neighbours": {"Zr1": "3 C at 2.33 Å, 3 S at 2.70 Å and 10 Zr (3 at 3.14, 6 at 3.45 and 1 at 3.64 Å) [ZrC₃S₃ octahedron, angles 80 to 95°]", "Zr2": "3 C at 2.33 Å, 3 Se at 2.79 Å and 9 Zr (3 at 3.14 and 6 at 3.45 Å) [ZrC₃Se₃ octahedron, angles 77 to 95°]", "C": "6 Zr at 2.33 Å", "Se": "6 Zr at 2.79 Å", "S": "6 Zr at 2.70 Å"}, "lowest_mixture_of_other_formulas": [{"formula": "Zr2CS", "space_group": "P6_3/mmc", "share_of_atoms": 0.5, "formation_energy_eV_per_atom": -1.552, "structure_is_from": "the Materials Project"}, {"formula": "Zr2CSe", "space_group": "P6_3/mmc", "share_of_atoms": 0.5, "formation_energy_eV_per_atom": -1.39, "structure_is_by_analogy": true}], "energy_above_that_mixture_meV_per_atom": 2}, "notes_on_the_results": {"notes": ["Through its 3 C and 3 S, Zr1 shares a face with 1 Zr, edges with 9 Zr, and corners with 9 Zr (Zr–C/S–Zr 137 to 180°). Through its 3 C and 3 Se, Zr2 shares a face with 1 Zr, edges with 9 Zr, and corners with 9 Zr (Zr–C/Se–Zr 138 to 180°).", "The formation energy is relative to ω-Zr (lower in r²SCAN than its usual form), graphite, trigonal Se and orthorhombic S₈.", "No lower state came from starting with parallel spins.", "Its electrons could fill whole bands, but these overlap the next by at least 0.83 eV."]}, "run_times": {"relaxation_and_ground_state": ["The learned potential PET-MAD, first guess at the structure, which DFT may not use (8 atoms): 17 s on 4 vCPUs (AMD EPYC).", "r²SCAN single point, 5 runs (8 atoms): from 9 s (300 k-points, light settings) to 19 s (784 k-points) on 4 vCPUs (AMD EPYC), summing to 64 s.", "r²SCAN relaxation (8 atoms, 363 k-points, 6 steps): 22 s on 4 vCPUs (AMD EPYC).", "r²SCAN relaxation (8 atoms, 784 k-points, 3 steps): 11 s on 16 vCPUs (AMD EPYC).", "r²SCAN single point with band energies (8 atoms, 576 k-points, bands at 180 k-points): 23 s on 4 vCPUs (AMD EPYC).", "Together these used 11 vCPU-minutes."]}}